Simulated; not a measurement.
{"formula": "CsScO2", "space_group": "I-42d", "property": "orbital make-up of the electronic states", "method": {"name": "r²SCAN, with Löwdin's projections of the states", "program": "our DFT code", "known_error": "In our tests on 61 crystals, our DFT code and VASP agreed within 0.05 eV on a centre and 1 point on a share nine times in ten, but another choice of orbitals often changes a share by 10 to 60% of itself, and typically moves a centre by 0.1 eV, or by 0.3 for an early metal's d and 0.7 for a metal's p."}, "notes": ["Our DFT code projects the states on free atoms' orbitals, made orthogonal by Löwdin's method, and our own script averages over energy, so counts and shares are approximate.", "A shell's centre is the mean energy of the middle 80% of its filled states, over all its element's atoms, and its marks are the means around their 10% and 90% points. Its count includes its share of the bonds, so a formally empty shell has one too.", "What a shell has below the lowest energy that is counted, as in the 2s bands of N, O and F, is left out, so its count can be short.", "Energies are from the valence-band top, and states are counted down to −12 eV, or −17 for Cs 5p. A shell may have gaps between its marks, so its centre is a mean and needn't be a level. Weight in a distant band can pull a mark far out, and the centre too.", "The shares of the highest filled and the lowest empty state are means over any states that are degenerate with them. Those within 0.3 eV can differ, since a flatter band nearby can outweigh that state.", "The empty d shell of Cs isn't projected on, so the other atoms' shares take in part of that weight.", "The d shell of Sc is wide enough to take in part of the neighbours' states, so its weight in the filled states can be too high.", "These states are calculated without spin–orbit coupling, which would split Cs 5p.", "The remaining notes are on the crystal's structure and ground state.", "The gap in r²SCAN is typically 20 to 30% too narrow, by our tests."], "caution": "Some of these results are doubtful; see the notes after them.", "structure": {"cell": {"a": 6.155, "c": 8.75}, "sites": [["Cs", "4a", 0, 0, 0], ["Sc", "4b", 0, 0, 0.5], ["O", "8d", 0.403, 0.25, 0.125]], "relaxed_in": "r²SCAN", "starting_structure": "a calculated one from the Alexandria database"}, "values": {"filled_shells": {"Cs 5p": {"electrons_per_atom": 5.9, "centre_eV": -7.35, "lower_mark_eV": -7.9, "upper_mark_eV": -6.8}, "Sc 3d": {"electrons_per_atom": 1.3, "centre_eV": -1.48, "lower_mark_eV": -2.0, "upper_mark_eV": -0.8}, "O 2p": {"electrons_per_atom": 5.1, "centre_eV": -1.14, "lower_mark_eV": -1.8, "upper_mark_eV": -0.3}}, "shares_within_0.3_eV_of_the_valence_band_top_percent": {"O 2p": 95, "Sc 3d": 2, "the rest": 3}, "shares_within_0.3_eV_of_the_conduction_band_bottom_percent": {"Sc 3d": 2, "O 2p": 1, "the rest": 97}, "shares_of_the_highest_filled_state_percent": {"O 2p": 97, "the rest": 3}, "shares_of_the_lowest_empty_state_percent": {"Sc 3d": 2, "the rest": 98}}, "ground_state": {"method": "r²SCAN", "program": "our DFT code", "energy_above_hull_meV_per_atom": 0, "magnetic_order": "none"}, "notes_on_the_results": {"notes": ["The highest energy at which Cs 5p holds most of the states is −6.73 eV, and the next band begins 4.65 eV above that.", "The rest of the states lies in shells that aren't named, such as most elements' outer s, or in no orbital, as between the atoms. At the conduction-band bottom it is so large that the named shells are a poor description. Most metals' empty p shells aren't projected on, so their neighbours' counts and shares take in part of that weight."]}, "run_times": {"this_property": ["Our DFT code, r²SCAN single point with density of states (8 atoms, 6×6×6 k-mesh, 13×13×13 k-mesh for the density of states): 14 s on 16 vCPUs (AMD EPYC)."]}}